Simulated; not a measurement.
{"formula": "RbPO3", "space_group": "Pnma", "property": "electronic permittivity and Born charges", "method": {"name": "HSE06 perturbation theory, with the ions held, on the structure from r²SCAN", "program": "dft", "known_error": "In our tests of HSE06 on 19 crystals without moments, the electronic permittivity was typically 2% from the measured one, and at worst 35% too low."}, "notes": ["The indices and the reflectance, at normal incidence, hold well below the gap and above the vibrations, and the polarisability is by Clausius and Mossotti's relation. A single permittivity is a mean over directions, and the single index and the reflectance follow from the mean electronic permittivity. The principal indices are listed lowest first, and the birefringence is their spread.", "Tensors have x along a and y in the plane of a and b, and a Born tensor is that of the atom at its site's listed position, with a row for each direction of the field. An element's sites are numbered in the structure's order.", "The remaining notes are on the crystal's structure and ground state.", "A real form can lie above another if it is made at high pressure or temperature. DFT can also misrank two forms, as r²SCAN puts rutile above anatase, and hcp Co above bcc.", "The gap in r²SCAN is typically 20 to 30% too narrow, by our tests."], "caution": "Some of these results are doubtful; see the notes after them.", "values": {"electronic_permittivity": 2.18, "refractive_index": 1.48, "principal_refractive_indices": [1.468, 1.474, 1.486], "birefringence": 0.018, "reflectance_below_the_gap": 0.037, "electronic_polarisability_Å3_per_formula_unit": 5.96, "electronic_permittivity_tensor": [[2.21, 0, 0], [0, 2.17, 0], [0, 0, 2.16]], "born_charges_e": [{"site": "Rb", "mean": 1.24, "tensor": [[1.24, 0, 0], [0, 1.31, 0], [-0.02, 0, 1.16]]}, {"site": "P", "mean": 3.31, "tensor": [[3.69, 0, 0.35], [0, 2.96, 0], [-0.48, 0, 3.28]]}, {"site": "O1", "mean": -1.73, "tensor": [[-2.53, 0, -1.14], [0, -0.86, 0], [-0.89, 0, -1.8]]}, {"site": "O2", "mean": -1.41, "tensor": [[-1.2, 0.09, 0], [0.09, -1.71, 0.29], [-0.13, 0.4, -1.32]]}]}, "structure": {"cell": {"a": 4.524, "b": 6.114, "c": 12.796}, "sites": [["Rb", "4c", 0.2228, 0.25, 0.0948], ["P", "4c", 0.3286, 0.25, 0.8248], ["O", "4c", 0.1718, 0.25, 0.7115], ["O", "8d", 0.229, 0.54, 0.3798]], "relaxed_in": "r²SCAN", "starting_structure": "a calculated one from the Materials Project"}, "ground_state": {"method": "r²SCAN", "program": "dft", "energy_above_hull_meV_per_atom": 12, "magnetic_order": "none"}, "notes_on_the_results": {"notes": ["The structure's stability wasn't tested in HSE06. In r²SCAN a vibration at Γ is imaginary, at 44i cm⁻¹.", "The remaining notes are on the crystal's structure and ground state.", "The crystal lies 12 meV per atom above another structure of this formula, a measured one (COD 2310557) in space group P2_1/c."]}, "run_times": {"this_property": ["HSE06 single point (20 atoms, 8 k-points): 9 s on 16 vCPUs (Intel Xeon).", "HSE06 DFPT permittivity and Born charges with their ground state (20 atoms, 8 k-points, further k-points of its own for the field's response): 90 s on 16 vCPUs (Intel Xeon).", "Together these used 26 vCPU-minutes."]}}